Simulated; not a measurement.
{"property": "binding of a point defect to a dislocation", "host": "ZnSe", "host_structure": "zinc-blende", "dislocation": "30° Shockley partial", "burgers_vector": "1/6⟨112⟩, 2.31 Å long", "line": "⟨110⟩", "glide_plane": "{111}", "core": "Se core", "form": "a bonding that the learned potential proposed", "defect": "Sn in place of Zn", "series": ["Substitutes for Zn, and its vacancy, at the 30° Shockley partial (Se core) in ZnSe, by defect", "Sn in place of Zn at the dislocations of ZnSe, by dislocation"], "definition": "The defect's energy in the perfect crystal less that at its best place found at the core, each over the same cell without it, so that a positive value means attraction. The defect is defined by the atoms added and removed, and may take any shape. The main value has the Fermi level at the middle of each method's own gap, and on each side the charge that HSE06 makes stable there, among those found. The cores' own bands keep their filling.", "cell": "A periodic cell of 576 atoms, 16.0 Å long along the line, has two straight dislocations of opposite sign, joined by a ribbon of intrinsic stacking fault. Each lies 19 Å from the nearest other, and the cell was strained to cancel its mean stress, except along the line. The two cores are chemically unlike, and can carry opposite charges, which shifts each one's electrostatic potential. One dislocation takes the defect.", "method": "Plane-wave PAW DFT in our DFT code, at 0 K, with no vibrations or spin–orbit coupling. Every run has a cutoff of 330 eV (the middle of its fade, and below the program's default for many elements), with our DFT code's larger frozen core for Se, and Gaussian smearing of 0.01 eV. r²SCAN relaxed the structures, at its own lattice. The values in HSE06 and a dielectric-dependent r²SCAN hybrid (15.6% exact exchange, which is 1/ε∞ in r²SCAN) are single points on those. Each supercell's energy follows our DFT code's search for lower electronic states, magnetic ones included. The reference is a perfect supercell of 576 atoms with the same length along the line. Forces are under 0.02 eV/Å, at the k-point (¼, ¼, ¼). Charged cells have Kumagai and Oba's correction, with r²SCAN's static permittivity (a mean of 9.5), and the two cells are aligned by the potential at the atoms farthest from the cores. A charge counts only where our own test finds its carriers bound to the defect, and not spread through the cell or along a core. A carrier that only a hybrid's own relaxation would trap is missed.", "search": "At the core the learned potential PET-MAD made 62 relaxations, from unlike sites and from random leaps. At each charge of the main search another learned potential relaxed 42 starts. DFT relaxed 26 structures: the lowest of those and some sites picked for their strain or bonding, and at other charges its own lowest and some with a bond opened. The perfect crystal was searched likewise, with 8 in DFT.", "known_errors": "This kind of calculation missed its small check against measurements. In Si, r²SCAN binds neutral O 44% and neutral B 90% more strongly than measured, and neutral Au 53% more weakly, though measurements average over sites. A weaker check of sites, mostly against images of nitride alloys, passed with 9 of 10: in eight cases in GaN, AlN and diamond (four from one experiment) r²SCAN puts the solute on the observed side of the core, as its size alone would, and in GaN it picks the dislocation that gathers more Al, but not the one that gathers more Mg. Binding energies in other hosts, and the charge levels, are unchecked. In 15 repeats, a cell with 1.8 times the atoms changed r²SCAN's binding by 0.025 eV (3%) on average, and by up to 0.08 eV (20%) for a charged dopant in GaAs. In 5, a longer line changed it by 0.016 eV (1%) on average. In 29 random cases, two searches from different seeds, one twice as wide and neither with exchanges of atoms, gave main values within 0.05 eV in 25. For a vacancy and an interstitial in SiC they differed by 0.6 and 0.7 eV (19 and 66%). In 6 cases the energy at some charge differed by over 0.1 eV, so the other charges and the levels are less sure. On 67 bindings in 14 semiconductors, r²SCAN in VASP differed by 0.024 eV (2%) on average, and at most by 0.18 eV (43%), for Cu in InP. That leaves out five in which VASP ended in another spin state, and those in which it gave no value. In 58 tests of r²SCAN, PBEsol and RPBE on small cells, these settings gave forces within 0.5% of those at 600 eV with the default cores.", "doubts": ["A charged defect's binding here includes the electrostatic potential of a charged line, which depends on the distance to the other core, and in a real crystal on its screening."], "charge": {"at_the_core": 2, "in_the_perfect_crystal": 1}, "binding_energy_eV": {"r²SCAN": 1.4, "HSE06": 1.64, "dielectric-dependent r²SCAN hybrid": 1.55}, "agreement": "All find attraction. They span 0.24 eV, or 16% of their mean size.", "by_charge": {"+3": {"r²SCAN at the core": "4 Se at 2.53–2.72 Å, 1.0 μB, but not stable while the clean core is neutral, so the core itself may hold these carriers", "r²SCAN in the perfect crystal": "not calculated"}, "+2": {"r²SCAN at the core": "4 Se at 2.52–2.73 Å, 0.0 μB", "r²SCAN in the perfect crystal": "4 Se at 2.56 Å, 0.0 μB", "binding_eV": {"r²SCAN": 1.56, "HSE06": 1.64}}, "+1": {"r²SCAN at the core": "5 Se at 2.66–3.06 Å, 1.0 μB", "r²SCAN in the perfect crystal": "4 Se at 2.69–2.70 Å, 1.0 μB", "binding_eV": {"r²SCAN": 1.1, "HSE06": 1.18}}, "0": {"r²SCAN at the core": "4 Se at 2.75–2.90 Å, 0.0 μB", "r²SCAN in the perfect crystal": "4 Se at 2.81–2.83 Å, 0.0 μB", "binding_eV": {"r²SCAN": 0.76, "HSE06": 0.75}}, "−2": {"r²SCAN at the core": "leaves electrons in a band", "r²SCAN in the perfect crystal": "leaves electrons in a band"}}, "charge_levels": {"about": "Transitions between the charges that count, in eV above the perfect crystal's valence edge, so with no shallow, hydrogen-like ones. HSE06 has only the charges that r²SCAN makes stable, or nearly so, in or near its gap, at the core or in the crystal. The core's are given only within the window in which the clean core stays neutral, as judged by the clean array's bands and by opening or forming a bond to trap two carriers, with like trials of one. Here it's narrowed by a deeper trap, which separate runs found by relaxing a guest's charged form without the guest.", "r²SCAN": {"crystal's_gap": 1.88, "in_the_perfect_crystal": {"+2/+1": 0.77, "+1/0": 1.12}, "window": [0.73, 1.77], "at_the_core": {"+2/+1": 1.24, "+1/0": 1.46}, "binding_eV_with_the_Fermi_level_at_the_window's_ends": [1.56, 0.76]}, "HSE06": {"crystal's_gap": 2.42, "in_the_perfect_crystal": {"+2/+1": 1.21, "+1/0": 1.49}, "window": [1.09, 2.31], "at_the_core": {"+2/+1": 1.67, "+1/0": 1.91}, "binding_eV_with_the_Fermi_level_at_the_window's_ends": [1.64, 0.75]}}, "by_place": {"about": "r²SCAN's binding at each unlike place that it relaxed, with the charge 0 there and in the perfect crystal.", "columns": ["x from the core's middle (Å)", "y", "the clean site's volume (% over the crystal's)", "nearest atoms", "binding (eV)"], "rows": [[-1.6, 3.3, 3.0, "4 Se at 2.75–2.90 Å", 0.76], [1.9, 3.6, 4.1, "4 Se at 2.77–2.88 Å", 0.74], [-0.2, 0.2, -2.1, "5 Se at 2.73–3.07 Å", 0.61], [-0.3, 0.2, -2.2, "5 Se at 2.78–3.06 Å", 0.57], [10.8, -9.3, 0.0, "4 Se at 2.81–2.83 Å", 0.01, "between the dislocations"]]}, "structures_in_r²SCAN": {"about": "Of the main states. Atoms are given in Å from the guest, with z along the line, and at the core y normal to {111}. The crystal's nearest neighbours are 2.45 Å apart. A Löwdin charge depends on its basis, and suits only a comparison of the two places.", "clean_core": {"period_ang": 8.01, "in_8.01_ang_of_line": {"rings_of_3_4_5_or_7_atoms": {"4": 1}, "atoms_without_their_four_usual_neighbours": {"Se bonded to 3 Zn": 2}}, "shortest_and_longest_bonds_ang": {"Zn–Se": [2.36, 2.58]}, "least_and_greatest_bond_angle_deg": [85, 134]}, "at_the_core": {"ang_from_the_core's_middle": 0.5, "side": "level with its middle", "clean_site's_Voronoi_volume_percent_over_the_crystal's": -2.2, "clean_site's_neighbours": {"Se": 4}, "electron's_potential_energy_at_the_clean_site_over_the_far_atoms'_eV": 0.67, "nearest_atoms": "4 Se at 2.52–2.73 Å", "ang_off_its_site": 0.27, "host_atoms_that_moved_over_0.3_bonds": 1, "Lowdin_charge_e": 0.72, "moment_added_to_the_cell_muB": 0.0, "charge_correction_eV": 0.32, "atoms": ["Sn 0.00 0.00 0.00", "Se 1.94 -0.88 -1.36", "Se -1.52 -0.77 1.87", "Se 0.18 2.60 0.20", "Se -1.41 -0.64 -2.25", "Se 1.76 -0.71 2.69", "Zn -1.53 -3.22 1.52", "Zn 1.98 -3.26 -0.78", "Se -0.35 -3.98 -0.49", "Zn -1.08 3.41 -1.91", "Zn -3.75 0.20 1.74", "Zn -1.01 3.31 2.31", "Zn -0.05 0.14 -4.19", "Zn -1.48 -3.14 -2.46", "Zn 4.14 0.16 -1.14", "Zn 2.67 3.36 0.48", "Zn -3.71 0.22 -2.21"]}, "in_the_perfect_crystal": {"nearest_atoms": "4 Se at 2.69–2.70 Å", "ang_off_its_site": 0.01, "host_atoms_that_moved_over_0.3_bonds": 0, "Lowdin_charge_e": 0.49, "moment_added_to_the_cell_muB": 1.0, "guest's_Hirshfeld_moment_muB": 0.19, "charge_correction_eV": 0.08, "atoms": ["Sn 0.00 0.00 0.00", "Se 1.28 -0.91 -2.19", "Se 1.28 -0.91 2.19", "Se 0.01 2.70 0.00", "Se -2.54 -0.91 0.00", "Zn -0.02 0.01 4.10", "Zn -0.02 0.02 -4.10", "Zn -3.54 0.01 2.08", "Zn -1.20 3.34 2.08", "Zn -3.55 0.01 -2.08", "Zn -1.20 3.34 -2.08", "Zn 2.41 3.34 0.00", "Zn -2.34 -3.39 0.00", "Zn 3.59 0.02 -2.03", "Zn 3.59 0.01 2.03", "Zn 1.18 -3.39 -2.03", "Zn 1.18 -3.39 2.03"]}}, "run_times": ["r²SCAN relaxation of the host alone in the dipole's cell, with a search for lower electronic states, in our DFT code (576 atoms): 45 s on one H100.", "a search of a defect's sites and shapes, with the learned potential PET-MAD, 2 runs (576 atoms): 210 to 230 s each on 16 vCPUs (AMD EPYC, Intel Xeon).", "r²SCAN relaxation of the defect in the dipole's cell, with a search for lower electronic states, in our DFT code, 26 runs (576 atoms): 45 to 256 s each on one H100.", "relaxations with a learned potential, and not DFT, 9 runs (576 atoms): 3 to 17 s each on one shared H100.", "r²SCAN relaxation of the host after the guest has left, in the dipole's cell, with a search for lower electronic states, in our DFT code, 4 runs (576 atoms): 45 to 56 s each on one H100.", "HSE06 single point of the defect in the dipole's cell, with a search for lower electronic states, in our DFT code, 4 runs (576 atoms): 99 to 108 s each on one H100.", "HSE06 single point of the host alone in the dipole's cell, with a search for lower electronic states, in our DFT code (576 atoms): 102 s on one H100.", "r²SCAN relaxation of carriers that the clean core traps, in the dipole's cell, with a search for lower electronic states, in our DFT code, 7 runs (576 atoms): 47 to 299 s each on one H100.", "HSE06 single point of carriers that the clean core traps, in the dipole's cell, with a search for lower electronic states, in our DFT code, 3 runs (576 atoms): 99 to 110 s each on one H100.", "dielectric-dependent r²SCAN hybrid single point of the defect in the dipole's cell, with a search for lower electronic states, in our DFT code (576 atoms): 133 s on one H100.", "dielectric-dependent r²SCAN hybrid single point of the host alone in the dipole's cell, with a search for lower electronic states, in our DFT code (576 atoms): 134 s on one H100.", "r²SCAN relaxation of the host alone in the perfect supercell, with a search for lower electronic states, in our DFT code (576 atoms): 46 s on one H100.", "r²SCAN relaxation of the defect in the perfect supercell, with a search for lower electronic states, in our DFT code, 8 runs (576 atoms): 48 to 129 s each on one H100.", "HSE06 single point of the defect in the perfect supercell, with a search for lower electronic states, in our DFT code, 3 runs (576 atoms): 94 to 103 s each on one H100.", "HSE06 single point of the host alone in the perfect supercell, with a search for lower electronic states, in our DFT code (576 atoms): 96 s on one H100.", "dielectric-dependent r²SCAN hybrid single point of the defect in the perfect supercell, with a search for lower electronic states, in our DFT code (576 atoms): 159 s on one H100.", "dielectric-dependent r²SCAN hybrid single point of the host alone in the perfect supercell, with a search for lower electronic states, in our DFT code (576 atoms): 143 s on one H100."]}